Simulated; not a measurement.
{"formula": "C30H22Co2N4O10", "space_group": "P-1", "property": "Bader charges", "method": {"name": "r²SCAN+rVV10, with Bader's analysis of the density", "program": "our DFT code", "known_error": "In our tests on over 100 crystals, our DFT code's and VASP's mean charges of an element differed by 0.01 e in the median, and by about 0.3 e at most, in perchlorates, where our DFT code's match a calculation with all the electrons."}, "notes": ["Sites are numbered by element in the order of the structure's list, and are given only where an element's atoms differ by 0.05 e or more.", "A Bader charge is not an oxidation state: in a salt it's usually smaller, and in an alloy it also counts how the atoms share the space.", "Our own script averages the atoms' charges, and gives any maximum of the density on a bond between two like atoms of a non-metal or metalloid to those atoms.", "The remaining notes are on the crystal's structure and ground state.", "Without a U, the gap in r²SCAN+rVV10 of a compound with moments on an open d shell can be several times too narrow.", "r²SCAN+rVV10 can choose the wrong magnetic order, or give one to a crystal that really has none."], "caution": "The crystal's structure or ground state is in some doubt; see the notes after the results.", "structure": {"cell": {"a": 7.986, "b": 9.101, "c": 9.888, "alpha": 112.6, "beta": 101.67, "gamma": 104.07}, "sites": [["N", "2i", 0.0655, 0.3327, 0.2206], ["N", "2i", 0.3078, 0.6489, 0.1438], ["H", "2i", 0.0346, 0.5369, 0.3847], ["H", "2i", 0.1264, 0.1342, 0.0757], ["H", "2i", 0.1538, 0.7939, 0.4752], ["H", "2i", 0.2522, 0.5539, 0.6071], ["H", "2i", 0.3429, 0.1255, 0.2839], ["H", "2i", 0.3436, 0.8487, 0.8735], ["H", "2i", 0.2994, 0.8726, 0.2996], ["H", "2i", 0.3444, 0.4275, 0.0098], ["H", "2i", 0.4355, 0.5686, 0.7811], ["H", "2i", 0.4718, 0.8264, 0.0128], ["H", "2i", 0.4962, 0.1136, 0.4711], ["Co", "2i", 0.121, 0.6543, 0.9541], ["C", "2i", 0.0351, 0.1311, 0.6484], ["C", "2i", 0.0471, 0.2694, 0.7987], ["C", "2i", 0.0833, 0.8829, 0.4841], ["C", "2i", 0.1047, 0.447, 0.368], ["C", "2i", 0.1216, 0.0119, 0.632], ["C", "2i", 0.1529, 0.2207, 0.1959], ["C", "2i", 0.2269, 0.4542, 0.4929], ["C", "2i", 0.2641, 0.0208, 0.7635], ["C", "2i", 0.2758, 0.2178, 0.3151], ["C", "2i", 0.315, 0.3358, 0.4693], ["C", "2i", 0.3595, 0.7758, 0.2877], ["C", "2i", 0.3848, 0.5304, 0.1254], ["C", "2i", 0.4426, 0.3395, 0.6023], ["C", "2i", 0.4905, 0.4673, 0.7535], ["C", "2i", 0.4781, 0.7848, 0.4158], ["O", "2i", 0.0137, 0.773, 0.1084], ["O", "2i", 0.1001, 0.4193, 0.8145], ["O", "2i", 0.3127, 0.8929, 0.7351], ["O", "2i", 0.3282, 0.1552, 0.8897], ["O", "2i", 0.3435, 0.8042, 0.9524]], "relaxed_in": "r²SCAN+rVV10", "starting_structure": "a measured one from the Crystallography Open Database"}, "values": {"mean_charges_e": {"N": -1.33, "H": 0.2, "Co": 1.4, "C": 0.36, "O": -1.27}, "charges_of_unlike_sites_e": {"H1": 0.1, "H2": 0.12, "H3": 0.08, "H4": 0.09, "H5": 0.09, "H6": 0.66, "H7": 0.07, "H8": 0.13, "H9": 0.09, "H10": 0.65, "H11": 0.07, "C1": -0.03, "C2": 1.73, "C3": -0.03, "C4": 0.52, "C5": 0.0, "C6": 0.53, "C7": -0.02, "C8": 1.75, "C9": -0.01, "C10": 0.0, "C11": 0.53, "C12": 0.54, "C13": 0.0, "C14": -0.01, "C15": -0.02}, "mean_basin_volumes_Å3": {"N": 12.6, "H": 4.6, "Co": 10.5, "C": 9.1, "O": 16.1}}, "ground_state": {"method": "r²SCAN+rVV10", "program": "our DFT code", "energy_above_hull_meV_per_atom": 193, "magnetic_order": "ferromagnetic", "kind_of_order_is_decided_in_this_method": false}, "notes_on_the_results": {"notes": ["The remaining notes are on the crystal's structure and ground state.", "Its volume ends 5% smaller than in the measured structure from which it began. The calculation leaves out thermal and zero-point expansion.", "The magnetic order is undecided, since the lowest states are too close to rank with confidence.", "The gap depends on the order: in r²SCAN+rVV10 and on the same k-points, another state, with opposed spins and no net moment, has a gap that is 0.06 eV wider."]}, "run_times": {"this_property": ["Our DFT code, r²SCAN+rVV10 single point with Bader charges (68 atoms, 96 k-points, spin-polarised): 3.3 min on 16 vCPUs (AMD EPYC)."]}}